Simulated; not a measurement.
{"formula": "LaTaGe3", "space_group": "P6_3/mmc", "property": "surface energy and work function", "of": {"face": "(0 0 0 1)", "termination": "half a plane of Ta, with LaGe3 at 1.47 Å beneath it as cut"}, "method": {"name": "r²SCAN on a slab", "program": "dft", "known_error": "In our r²SCAN tests, work functions were 0.2 eV too low on average and up to 0.7 (37 faces of 16 crystals), and five elements' mean surface energies within 21% of measurement; compounds' are untested."}, "notes": ["The surface stress is rough: in our test on one face of a metal, it went from 0.8 to 1.9 N/m with the mesh and the thickness.", "The cut leaves half of one plane on each side, and a face that ends in a whole plane can have very different values.", "The cut breaks 17.0 La–Ge (3.28 Å), 8.5 Ta–Ge (2.65 Å) and 2.8 Ta–Ta (2.93 Å) bonds per nm², for the two new faces together.", "The slab is bare and stoichiometric. A learned potential (PET-OMat) chose its cut and starting positions, from which r²SCAN relaxed it. A reconstruction may have been missed, and no other thickness was tried.", "The values leave out spin–orbit coupling."], "structure": {"cell": {"a": 6.38, "c": 5.864}, "sites": [["La", "2c", "1/3", "2/3", 0.25], ["Ta", "2a", 0, 0, 0], ["Ge", "6h", 0.8001, 0.6002, 0.25]], "relaxed_in": "r²SCAN", "starting_structure": "a calculated one from the Alexandria database", "slab": {"atoms": 60, "thickness_A": 17.6, "surface_cell": {"a": 6.38, "b": 11.05, "gamma": 90.0}}}, "values": {"surface_energy_J_per_m2": 1.4, "work_function_eV": 3.48, "tensile_surface_stress_averaged_over_directions_N_per_m": 0.9, "outer_atoms_move_out_from_slab_middle_A": {"Ta": -0.26}}, "ground_state": {"method": "r²SCAN", "program": "dft", "energy_above_hull_meV_per_atom": 0, "magnetic_order": "none"}, "notes_on_the_results": {"notes": ["Another cut of this face gives 1.4 J/m², as the mean of its two sides."]}, "run_times": {"this_property": ["The learned potential PET-OMat, first guess at the structure, which DFT may not use (10 atoms): 11 s on 4 vCPUs (AMD EPYC).", "The learned potential PET-OMat, screening and relaxations of candidate slabs, 3 runs (at most 112 atoms): from 48 s (1 face) to 3.8 min (12 faces) on 16 vCPUs (AMD EPYC), summing to 5.6 min.", "r²SCAN relaxation in a fixed cell, 5 runs (cell with vacuum): from 32 s (30 atoms, 42 k-points, 5 steps) to 6.7 min (60 atoms, 15 k-points, 5 steps) on 16 vCPUs (Intel Xeon), summing to 13 min.", "r²SCAN single point, 8 runs: from 31 s (30 atoms, 90 k-points, cell with vacuum) to 6.0 min (60 atoms, 35 k-points, cell with vacuum) on 16 vCPUs (Intel Xeon), summing to 16 min.", "r²SCAN single point, 2 runs (10 atoms): 21 s (972 k-points) and 74 s (1,080 k-points) on 4 vCPUs (Intel Xeon).", "Together these used 9.3 vCPU-hours.", "These runs were for 5 cuts of its faces together."]}}